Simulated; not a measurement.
{"formula": "Bi2ZnPdO6", "space_group": "R3", "property": "Seebeck coefficient against doping and temperature", "of": {"carriers": "electrons"}, "method": {"name": "Boltzmann equation at a constant relaxation time, on HSE06's bands with spin–orbit coupling, as our own script fitted them to its levels and r²SCAN's", "program": "The DFT code and BoltzTraP2 26.3.1", "known_error": "In our tests on 16 doped crystals with gaps under 1 eV in r²SCAN, it missed 66 measured coefficients by 20 μV/K in the median, and nine in ten by under 70."}, "notes": ["BoltzTraP2 interpolated the bands from 294 k-points that symmetry leaves distinct, and misses further points near the edges by about 1 meV.", "Each mass is that of one parabolic band with as many electrons and the same conductivity or Seebeck coefficient.", "The values without an axis are for grains of all orientations side by side.", "While one sign of carrier conducts, the coefficient depends on how the relaxation time changes with energy, and not on its length. The second set of values has scattering in proportion to the density of states, which in doped crystals missed measurements by more, nearly always falling short, and sometimes had the wrong sign.", "The highest power factor is sought among the dopings of 10¹⁷ to 10²¹ per cm³ that give the coefficient the carriers' own sign, and leave the Fermi level within 0.5 eV of the gap.", "Doping only moves the Fermi level in the static crystal's bands, which is crude at 10²¹ per cm³. Phonon drag and polarons are left out, and whether the crystal can be so doped or so heated isn't calculated.", "The remaining notes are on the crystal's structure and ground state.", "The gap of an oxide of Zn, Cd, In or tetravalent Sn in r²SCAN is often half the real one."], "caution": "Some of these results are doubtful; see the notes after them.", "values": {"net_doping_per_cm3": [1e+18, 1e+19, 1e+20, 1e+21], "seebeck_coefficient_microvolt_per_K": {"300 K": [-519, -323, -145, -38], "600 K": [-612, -414, -224, -74], "900 K": [-666, -468, -273, -105]}, "seebeck_coefficient_with_scattering_by_density_of_states_microvolt_per_K": {"300 K": [-466, -271, -103, -14], "600 K": [-557, -360, -172, -32], "900 K": [-608, -410, -217, -52]}, "seebeck_coefficient_by_axis_microvolt_per_K": {"a": {"300 K": [-518, -322, -144, -38], "600 K": [-611, -414, -223, -74], "900 K": [-665, -467, -272, -104]}, "c": {"300 K": [-521, -325, -146, -39], "600 K": [-614, -416, -225, -75], "900 K": [-668, -470, -275, -106]}}, "conductivity_over_relaxation_time_1e18_per_ohm_m_s": {"300 K": [0.047, 0.46, 4.5, 37], "600 K": [0.044, 0.43, 4.3, 36], "900 K": [0.04, 0.4, 3.9, 33]}, "conductivity_over_relaxation_time_by_axis_1e18_per_ohm_m_s": {"a": {"300 K": [0.047, 0.47, 4.6, 37], "600 K": [0.044, 0.44, 4.3, 36], "900 K": [0.04, 0.4, 4.0, 33]}, "c": {"300 K": [0.045, 0.45, 4.4, 38], "600 K": [0.043, 0.43, 4.2, 36], "900 K": [0.04, 0.4, 3.9, 34]}}, "undoped_seebeck_coefficient_microvolt_per_K": {"900 K": -724}, "undoped_seebeck_coefficient_with_scattering_by_density_of_states_microvolt_per_K": {"900 K": -968}, "undoped_seebeck_coefficient_by_axis_microvolt_per_K": {"a": {"900 K": -858}, "c": {"900 K": -500}}, "undoped_conductivity_over_relaxation_time_1e18_per_ohm_m_s": {"900 K": 0.00033}, "undoped_conductivity_over_relaxation_time_by_axis_1e18_per_ohm_m_s": {"a": {"900 K": 0.00031}, "c": {"900 K": 0.00037}}, "undoped_carriers_of_each_sign_per_cm3": {"900 K": 6900000000000000.0}, "fermi_level_above_the_conduction_band_bottom_eV": {"300 K": [-0.09, -0.03, 0.05, 0.26], "600 K": [-0.24, -0.12, 0.01, 0.25], "900 K": [-0.41, -0.23, -0.04, 0.23]}, "conductivity_mass_in_electron_masses": {"300 K": [0.6, 0.61, 0.62, 0.75], "600 K": [0.65, 0.65, 0.66, 0.79], "900 K": [0.7, 0.7, 0.71, 0.84]}, "seebeck_mass_in_electron_masses": {"300 K": [1.2, 1.2, 1.2, 1.3], "600 K": [1.3, 1.3, 1.3, 1.3], "900 K": [1.3, 1.3, 1.3, 1.3]}, "highest_power_factor_over_relaxation_time_1e10_W_per_m_K2_s": {"300 K": 9.5, "600 K": 25, "900 K": 41}, "doping_at_that_power_factor_per_cm3": {"300 K": 1e+20, "600 K": 3e+20, "900 K": 5e+20}, "seebeck_coefficient_at_that_power_factor_microvolt_per_K": {"300 K": -130, "600 K": -142, "900 K": -152}, "gap_of_these_bands_eV": 1.74}, "structure": {"cell": {"a": 5.636, "c": 13.799}, "sites": [["Bi", "3a", 0, 0, 0], ["Bi", "3a", 0, 0, 0.4944], ["Zn", "3a", 0, 0, 0.226], ["Pd", "3a", 0, 0, 0.7133], ["O", "9b", 0.0989, 0.3493, 0.7865], ["O", "9b", 0.103, 0.7406, 0.2877]], "relaxed_in": "r²SCAN", "starting_structure": "a calculated one from the Alexandria database"}, "ground_state": {"method": "r²SCAN", "program": "dft", "energy_above_hull_meV_per_atom": 40, "magnetic_order": "none"}, "notes_on_the_results": {"notes": ["The bands are r²SCAN's, corrected by a fit to HSE06's own levels at 51 k-points. Near the edges the fit misses a point that is left out of it by about 3 meV, on average.", "The bands have a gap of 1.74 eV, against a gap of 0.90 eV in r²SCAN with spin–orbit coupling.", "Within 0.3 eV of their bottom, the conduction bands have minima at the zone-boundary point k = (0, 0.5, 1) (3 valleys). Here k is in the reciprocal axes of the conventional cell. Valleys with a barrier of under 15 meV between them count as one.", "The undoped values hang on the gap, and the coefficient above all on the assumption that electrons and holes have the same relaxation time. At 900 K they hold only for a perfect crystal, since a real one's defects can outnumber so few carriers. At 900 K the coefficient can be tens of μV/K off, since the sums count no state over 18 kT from the Fermi level. At 300 and 600 K the gap is too wide for the sums to give them."]}, "run_times": {"this_property": ["r²SCAN+SOC single point with band energies, 6 runs (10 atoms, 4×4×4 k-mesh): from 13 s (bands at 30 k-points) to 43 s (bands at 130 k-points) on 16 vCPUs (Intel Xeon), summing to 2.5 min.", "r²SCAN+SOC single point with band energies (10 atoms, 4×4×4 k-mesh, bands at 6 k-points): 20 s on 4 vCPUs (Intel Xeon).", "Gaussian-process model of a hybrid's correction to the bands, 3 runs: 2 s each on 4 vCPUs (AMD EPYC), summing to 6 s.", "HSE06+SOC single point with band energies, 2 runs (10 atoms, 3×3×3 k-mesh, light settings): 3.6 min (bands at 20 k-points) and 5.0 min (bands at 25 k-points) on 16 vCPUs (Intel Xeon).", "BoltzTraP2, band interpolation and Boltzmann transport (10 atoms, 12 bands, 294 irreducible k-points): 8 s on 4 vCPUs (AMD EPYC).", "BoltzTraP2, band interpolation and search for valleys (10 atoms, 12 bands, 294 irreducible k-points): 4 s on 4 vCPUs (AMD EPYC).", "Together these used 3.0 vCPU-hours."]}}